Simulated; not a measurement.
{"formula": "LaAuSi", "space_group": "P-6m2", "property": "magnetic ground state among collinear orders", "method": {"name": "r²SCAN", "program": "dft", "known_error": "On metals with no moment on V to Ni or in an f shell in our tests, it told rightly whether a magnet has a net moment or is an antiferromagnet in 4 of 7, gave moments to 7 of 18 that have no magnetic order, and made weak magnets' moments several times too large. Its competing phases and elements may have used any of our builds. Put on one zero, their energies agreed within 0.13 meV per atom in nine of ten, but about one magnetic run in fifty ended in another state."}, "notes": ["The values leave out spin–orbit coupling."], "caution": "Some of these results are doubtful; see the notes after them.", "structure": {"cell": {"a": 4.34, "c": 4.313}, "sites": [["La", "1a", 0, 0, 0], ["Au", "1d", "1/3", "2/3", 0.5], ["Si", "1f", "2/3", "1/3", 0.5]], "relaxed_in": "r²SCAN", "starting_structure": "a calculated one from the Alexandria database"}, "values": {"magnetic_order": "none", "kind_of_order_is_decided_in_this_method": true, "net_moment_μB_per_formula_unit": 0.0}, "ground_state": {"method": "r²SCAN", "program": "dft", "energy_above_hull_meV_per_atom": 13}, "notes_on_the_results": {"notes": ["The crystal lies 13 meV per atom above another structure of this formula, one built by analogy with a form of YAuSi, in space group P6_3/mmc.", "No lower state came from starting with parallel or opposed spins."]}}